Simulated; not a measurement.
{"material": "Hf0.5Zr0.5O2 with Gd on 12.5% of the cation sites and compensating vacancies on 3.12% of the O sites, as a (001) film at 0% biaxial strain", "series": ["Hf0.5Zr0.5O2 with 2n Gd on cation sites and n anion vacancies, in a cell of 32 formula units, as a (001) film at 0% strain: the number n changes", "Hf0.5Zr0.5O2 with 4 X on cation sites and 2 anion vacancies, in a cell of 32 formula units, as a (001) film at 0% strain: the element X changes", "Fluorite oxides with 4 Gd on cation sites and 2 anion vacancies, in a cell of 32 formula units, as a (001) film at 0% strain: the host changes", "Hf0.5Zr0.5O2 with 4 Gd on cation sites and 2 anion vacancies, in a cell of 32 formula units, as a (001) film: the strain changes"], "method": "Plane-wave PAW DFT in our DFT code, with static nuclei, in a neutral periodic cell of 32 formula units, Hf14Zr14Gd4O62. Structures were searched with the learned potential PET-MAD, which also proposed the steps, and relaxed on r²SCAN+rVV10's forces at the k-point (¼, ¼, ¼). Values in r²SCAN, PBEsol and LDA are each relaxed again in that functional, on its own lattice, and HSE06's are single points on the r²SCAN+rVV10 structures. Energies, gaps and charges are taken on four k-points that include Γ, after a search for lower electronic states, which also tries spin in the main method, and in the others if the gap is narrow. A gap is between the last filled and the first empty level there, a defect's included. The smooth cutoff is centred at 570 eV, or 510 eV in HSE06. The film is a bulk cell with no surfaces, whose plane is held at this strain from the same composition's stress-free polar phase (positive is tensile). It can stretch and shear out of that plane. The polar phase's long axis is a, its polar and spacer layers alternate along b, and its polar axis is c. Space groups are those of the pure oxides. The starting state was tested for a plateau by relaxing its atoms further, towards 0.001 eV/Å, and then its cell if they moved, and any fall of over 0.5 meV per formula unit was kept. The reversed states and any minimum on a route weren't tested so. The cations are in one fixed quasi-random arrangement. The 4f shell of Gd is held in the core. Coordinations are Hoppe's effective ones, with their weighted bond lengths. The dopants' and vacancies' sites aren't searched again in the reversed state, so it can differ in energy. Uniform reversal is a climbing elastic band on which the rows of anions along c are held in step, as is the ions' net shift along a and b. The atoms are otherwise free. A barrier is its top over the starting state. That top wasn't tested for a second unstable direction, so a lower way may lie beside it. The polarisation is half the charge that a reversal moves along c, by Berry phases. Those phases, and the images' and the reversed state's energies, are at (¼, ¼, ¼). The steepest slope is the field along c at which the band's own path would run downhill throughout. Nothing is relaxed in a field, so it only estimates the intrinsic coercive field. Real films switch by nuclei and moving walls, at lower fields. The free path holds no atoms, and its barrier depends on the cell's size. It was searched with PET-MAD, on which its way between the saddles rests. The other methods have only the saddle that is highest in the main one.", "known_errors": ["The checks against measurements give mean differences, for r²SCAN+rVV10 unless another method is named. Our marks were set beforehand. A value's is in brackets, and changes between compositions or stresses have to be within 50% of their size, with 80% going the right way.", "The polarisation by the tetragonal route, against spontaneous ones inferred from Y-doped HfO2 films: 12% off on 3 values (mark 20%). This met our marks.", "That polarisation, against √3 times the remanent one of (111) HfO2 films with Ce, Y or Zr: 2.1 times as large on 5 values (mark 20%); the changes are 46% off; 2 of 2 go the right way. This missed our marks. A remanent value counts only the part of a film that is polar and switches.", "The steepest slope of a uniform reversal's energy against its polarisation, on the route where it's least, against the coercive fields along c of (111) HfO2 films with Ce, Y or Zr: 7.7 times as large on 5 values (mark 50%). This missed our marks. Films switch by nuclei and moving walls.", "Barriers have no measured values. Other dopants weren't checked, nor the effects of vacancies or strain.", "VASP's r²SCAN+rVV10 differs by 4% on 22 barriers (of 74 meV per formula unit on average).", "In undoped crystals, on 24 barriers (of 106 meV per formula unit on average), the differences from the RPA are 5% for r²SCAN+rVV10, 7% for r²SCAN, 5% for PBEsol, 9% for LDA and 12% for HSE06.", "The free path is searched twice, the second time harder, and the lower sound one is kept. ", "Our DFT code warns that the Berry phases' mesh is coarse, but 2×2×4 k-points changed 15 polarisations by 0.3% at most.", "Another quasi-random arrangement of the dopants changed 48 uniform barriers by 11% on average, and 37 meV per formula unit at most."], "starting_state": {"r²SCAN+rVV10": {"a_b_c_A": [5.267, 5.087, 5.138], "angles_deg": [89.4, 89.9, 90.0], "volume_per_cation_site_A3": 34.42, "by_element": {"Gd": {"bond_A": 2.32, "bader_charge_e": 2.21}, "Hf": {"coordination": 6.5, "bond_A": 2.122, "bader_charge_e": 2.72}, "Zr": {"coordination": 6.6, "bond_A": 2.144, "bader_charge_e": 2.68}, "O": {"coordination": 3.3, "bond_A": 2.146, "bader_charge_e": -1.36}}, "mean_anion_shifts_from_fluorite_A": {"tetragonal_along_a": 0.309, "polar_along_c": 0.24, "antipolar_along_c": 0.233}, "mean_stress_in_the_plane_GPa": 0.0}, "gap_eV": {"r²SCAN+rVV10": 4.16, "HSE06": 5.29}}, "uniform_reversal": {"by the tetragonal structure": {"motion": "The threefold oxygens go back through their fluorite sites, and the same layers end polar.", "no_band_to_a_reversed_state": "In r²SCAN+rVV10 the reversed state relaxed to a structure nearer to the tetragonal phase. It ended 0.25 Å rms from the pure tetragonal phase, with 1 atom over 0.7 Å from its sites, and 14% of the way to the antipolar phase.", "r²SCAN+rVV10": {"tetragonal_minimum": "a distorted one, in which only 67% of the Hf and Zr that could have eight bonds keep them", "anions'_mean_travel_against_the_cations_A": 0.195, "effective_charge_of_an_anion_over_that_travel_e": -1.97, "images": {"charge_switched_uC_per_cm2": [0.0, 5.5, 12.3, 20.4, 24.8, 30.4, 34.7], "largest_force_left_eV_per_A": 0.06}}, "top": {"r²SCAN+rVV10": {"a_b_c_A": [5.267, 5.087, 5.129], "angles_deg": [90.3, 90.1, 90.0], "volume_per_cation_site_A3": 34.36, "by_element": {"Gd": {"coordination": 6.9, "bond_A": 2.323, "bader_charge_e": 2.21}, "Hf": {"coordination": 6.3, "bond_A": 2.12, "bader_charge_e": 2.72}, "Zr": {"coordination": 6.4, "bond_A": 2.147, "bader_charge_e": 2.69}, "O": {"coordination": 3.3, "bond_A": 2.149, "bader_charge_e": -1.36}}, "mean_anion_shifts_from_fluorite_A": {"tetragonal_along_a": 0.254, "polar_along_c": 0.116, "antipolar_along_c": 0.086}, "mean_stress_in_the_plane_GPa": 0.9}, "gap_eV": {"r²SCAN+rVV10": 4.32, "HSE06": 5.46}}}, "with the layers changing roles": {"motion": "The spacer layers turn polar as the polar ones turn into spacers. Halfway is the Pbcn structure, or the tetragonal one where the antipolar shift vanishes.", "no_band_to_a_reversed_state": "In r²SCAN+rVV10 the reversed state relaxed to a structure nearer to the tetragonal phase. It ended 0.29 Å rms from the pure tetragonal phase, with 2 atoms over 0.7 Å from its sites, and 35% of the way to the polar phase."}, "across the cation planes": {"motion": "The threefold oxygens go on through a plane of cations, by the Pbcm structure. That moves charge the opposite way to the other two routes.", "polarisation_uC_per_cm2": {"r²SCAN+rVV10": 69.6, "r²SCAN": 70.0, "PBEsol": 69.7, "LDA": 71.2}, "steepest_slope_as_a_field_there_and_back_MV_per_cm": {"r²SCAN+rVV10": [19.4, 29.3], "r²SCAN": [20.5, 30.4], "PBEsol": [20.7, 28.4], "LDA": [21.3, 29.5]}, "r²SCAN+rVV10": {"anions'_mean_travel_against_the_cations_A": 0.768, "effective_charge_of_an_anion_over_that_travel_e": -2.01, "images": {"charge_switched_uC_per_cm2": [0.0, 6.7, 14.3, 23.7, 36.7, 51.8, 69.0, 83.5, 97.6, 110.4, 118.7, 125.9, 132.7, 139.1], "largest_force_left_eV_per_A": 0.05}}, "top": {"r²SCAN+rVV10": {"a_b_c_A": [5.267, 5.087, 5.069], "angles_deg": [89.2, 90.6, 90.0], "volume_per_cation_site_A3": 33.95, "by_element": {"Gd": {"coordination": 6.6, "bond_A": 2.319, "bader_charge_e": 2.2}, "Hf": {"coordination": 6.1, "bond_A": 2.104}, "Zr": {"coordination": 6.3, "bond_A": 2.142, "bader_charge_e": 2.67}, "O": {"coordination": 3.1, "bond_A": 2.128, "bader_charge_e": -1.35}}, "mean_anion_shifts_from_fluorite_A": {"tetragonal_along_a": 0.343, "polar_along_c": 0.616, "antipolar_along_c": 0.616}, "mean_stress_in_the_plane_GPa": 0.8}, "gap_eV": {"r²SCAN+rVV10": 3.65, "HSE06": 4.75}}}}, "r²SCAN+rVV10_structure_at_the_top_across_the_cation_planes": {"cell_A": [[10.535, 0.0, 0.0], [0.0, 10.174, 0.0], [-0.108, 0.146, 10.136]], "fractional_positions": {"Gd": "0.0072 0.0045 0.9796; 0.2454 0.5050 0.2175; 0.5078 0.5094 0.4686; 0.4921 0.7467 0.7360", "Hf": "0.0180 0.0093 0.4874; 0.9823 0.2409 0.7264; 0.0171 0.5103 0.4968; 0.9887 0.7296 0.2269; 0.2515 0.2345 0.4684; 0.2454 0.7295 0.4748; 0.4867 0.2441 0.2200; 0.4899 0.2317 0.7308; 0.5142 0.5143 0.9836; 0.4913 0.7449 0.2105; 0.7339 0.0169 0.7057; 0.7641 0.2280 0.9698; 0.7771 0.2543 0.4697; 0.7652 0.7297 0.9685", "Zr": "0.9851 0.2381 0.2284; 0.0128 0.5086 0.9780; 0.9779 0.7430 0.7350; 0.2351 0.0093 0.2130; 0.2333 0.0104 0.7300; 0.2624 0.2405 0.9636; 0.2375 0.5102 0.7300; 0.2649 0.7482 0.9707; 0.5162 0.0130 0.9905; 0.5260 0.0323 0.4719; 0.7395 0.0061 0.2355; 0.7383 0.5129 0.2411; 0.7308 0.5083 0.7106; 0.7688 0.7429 0.4705", "O": "0.1331 0.1650 0.1052; 0.1252 0.1381 0.3523; 0.1235 0.1503 0.6023; 0.1242 0.1487 0.8455; 0.0512 0.4171 0.1993; 0.2057 0.4233 0.5131; 0.0561 0.4223 0.7154; 0.1884 0.4214 0.9748; 0.1216 0.6598 0.0962; 0.1204 0.6362 0.3556; 0.1198 0.6534 0.6059; 0.1247 0.6415 0.8492; 0.0603 0.9135 0.2182; 0.2170 0.9213 0.4962; 0.0543 0.9266 0.7119; 0.2070 0.9331 0.9866; 0.3768 0.1088 0.1018; 0.3758 0.1004 0.3492; 0.3786 0.1409 0.5930; 0.3820 0.0980 0.8531; 0.3548 0.3450 0.3336; 0.3205 0.3289 0.7705; 0.4228 0.3427 0.0434; 0.3826 0.6139 0.0948; 0.3806 0.6477 0.3498; 0.3626 0.6261 0.5990; 0.3773 0.5885 0.8540; 0.3158 0.8373 0.2091; 0.2957 0.8321 0.7667; 0.4585 0.8262 0.9827; 0.6265 0.1460 0.1046; 0.6261 0.1642 0.3532; 0.6292 0.1690 0.5928; 0.6231 0.1309 0.8494; 0.5649 0.4247 0.2472; 0.7088 0.4340 0.4796; 0.5496 0.4144 0.6974; 0.6717 0.3963 0.9732; 0.6291 0.6391 0.1001; 0.6304 0.6620 0.3449; 0.6325 0.6553 0.5945; 0.6327 0.6287 0.8548; 0.5553 0.9276 0.2574; 0.6989 0.9322 0.4720; 0.5420 0.9485 0.6653; 0.6949 0.9126 0.0096; 0.8677 0.1150 0.1096; 0.8812 0.0944 0.3569; 0.8776 0.1028 0.5980; 0.8613 0.1022 0.8413; 0.8100 0.3284 0.2607; 0.9614 0.3235 0.4777; 0.8063 0.3258 0.7065; 0.9344 0.3252 0.9571; 0.8713 0.6034 0.1008; 0.8840 0.5984 0.3558; 0.8770 0.6075 0.6013; 0.8706 0.5866 0.8450; 0.8158 0.8263 0.2434; 0.9506 0.8282 0.4837; 0.7905 0.8312 0.7311; 0.9426 0.8040 0.9423"}}, "run_times": ["tighter r²SCAN+rVV10 relaxations of the phases in our DFT code, 6 runs (94 atoms): 56 to 133 s each on 8 vCPUs (AMD EPYC 9755, Intel Xeon).", "one route's r²SCAN+rVV10 relaxations and elastic bands in our DFT code, with starts and steps from PET-MAD, 3 runs (94 atoms): 549 to 1,302 s each on 8 vCPUs (AMD EPYC 9755).", "a search for paths with PET-MAD, and its r²SCAN+rVV10 saddles in our DFT code, 2 runs (94 atoms): 1,018 to 1,244 s each on 16 vCPUs (AMD EPYC 9755).", "r²SCAN+rVV10 single points in our DFT code, with a search for lower electronic states and Bader charges (94 atoms): 1,573 s on 8 vCPUs (AMD EPYC 9755).", "the phases, bands and saddle relaxed again in r²SCAN, in our DFT code, with steps from PET-MAD (94 atoms): 1,328 s on 8 vCPUs (AMD EPYC 9755).", "tighter r²SCAN relaxations of the phases in our DFT code (94 atoms): 279 s on 8 vCPUs (AMD EPYC 9755).", "r²SCAN single points in our DFT code, with a search for lower electronic states (94 atoms): 937 s on 8 vCPUs (AMD EPYC 9755).", "the phases, bands and saddle relaxed again in PBEsol, in our DFT code, with steps from PET-MAD (94 atoms): 810 s on 8 vCPUs (AMD EPYC 9755).", "tighter PBEsol relaxations of the phases in our DFT code (94 atoms): 296 s on 8 vCPUs (AMD EPYC 9755).", "PBEsol single points in our DFT code, with a search for lower electronic states (94 atoms): 453 s on 8 vCPUs (AMD EPYC 9755).", "the phases, bands and saddle relaxed again in LDA, in our DFT code, with steps from PET-MAD (94 atoms): 1,032 s on 8 vCPUs (AMD EPYC 9755).", "tighter LDA relaxations of the phases in our DFT code (94 atoms): 209 s on 8 vCPUs (AMD EPYC 9755).", "LDA single points in our DFT code, with a search for lower electronic states (94 atoms): 404 s on 8 vCPUs (AMD EPYC 9755).", "HSE06 single points in our DFT code, with a search for lower electronic states (94 atoms): 70 s on one H100.", "r²SCAN+rVV10 single points in our DFT code, with a search for lower electronic states and Berry phases (94 atoms): 1,686 s on 8 vCPUs (AMD EPYC 9755).", "r²SCAN single points in our DFT code, with a search for lower electronic states and Berry phases (94 atoms): 851 s on 8 vCPUs (AMD EPYC 9755).", "PBEsol single points in our DFT code, with a search for lower electronic states and Berry phases (94 atoms): 527 s on 8 vCPUs (AMD EPYC 9755).", "LDA single points in our DFT code, with a search for lower electronic states and Berry phases (94 atoms): 499 s on 8 vCPUs (AMD EPYC 9755)."]}